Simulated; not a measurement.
{"formula": "Rb3ScSb2Se6", "space_group": "C2/m", "property": "relaxed structure and formation energy", "method": {"name": "r²SCAN+rVV10", "program": "dft"}, "notes": ["A learned potential took the relaxation's first steps, and DFT finished it. No distortion of lower symmetry was looked for, except any that an order of spins or orbitals brings, so the crystal may be unstable against one.", "The values with spin–orbit coupling rest on a further run, with no atom moved. All the others leave it out.", "The hull is built from a list of measured and predicted phases of these elements, in the same method. Most of those were relaxed by a learned potential and then loosely by DFT, which in a few left the potential's cell as it was.", "In our tests the cohesive energies of 22 transition metals missed by 0.4 eV per atom on average, and a compound carries its elements' errors in proportion.", "A label such as Rb1 counts that element's sites, in the structure's order.", "The formation energy is relative to bcc Rb, hcp Sc (ferromagnetic in r²SCAN+rVV10, unlike the real metal; the moments lower that metal by about 40 meV per Sc atom), rhombohedral Sb and trigonal Se.", "Our list of phases has no other structure of this formula, so none was compared.", "The gap in r²SCAN+rVV10 is typically 20 to 30% too narrow, by our tests."], "structure": {"cell": {"a": 7.195, "b": 12.463, "c": 8.206, "beta": 107.01}, "sites": [["Rb", "2a", 0, 0, 0], ["Rb", "4g", 0, 0.3284, 0], ["Sc", "2d", 0, 0.5, 0.5], ["Sb", "4h", 0, 0.1662, 0.5], ["Se", "4i", 0.2462, 0, 0.6956], ["Se", "8j", 0.2241, 0.3403, 0.6935]], "relaxed_in": "r²SCAN+rVV10", "before_relaxation": {"source": "a calculated one from the Alexandria database", "space_group": "C2/m", "cell": {"a": 7.297, "b": 12.636, "c": 8.302, "beta": 107.04}, "sites": [["Rb", "2a", 0, 0, 0], ["Rb", "4g", 0, 0.329, 0], ["Sc", "2d", 0, 0.5, 0.5], ["Sb", "4h", 0, 0.1662, 0.5], ["Se", "4i", 0.2455, 0, 0.6929], ["Se", "8j", 0.2232, 0.3406, 0.6914]]}}, "values": {"formation_energy_eV_per_atom": -1.144, "energy_above_hull_meV_per_atom": 25, "cohesive_energy_eV_per_atom": 3.52, "band_gap_eV": 1.49, "gap_is_direct": false, "least_direct_gap_eV": 1.51, "density_g_per_cm3": 4.81, "volume_Å3_per_atom": 29.32, "magnetic_order": "none", "formation_energy_with_spin_orbit_eV_per_atom": -1.138, "band_gap_with_spin_orbit_eV": 1.43, "least_direct_gap_with_spin_orbit_eV": 1.46, "dimensions_of_bonding": 3, "is_polar": false, "nearest_neighbours_Å": {"Sc–Se": 2.75, "Sb–Se": 2.88, "Rb–Se": 3.36}, "neighbours": {"Rb1": "6 Se (4 at 3.36 and 2 at 3.46 Å) [RbSe₆ octahedron, angles 73 to 107°]", "Rb2": "6 Se (2 at 3.36, 2 at 3.39 and 2 at 3.43 Å) [RbSe₆ octahedron, angles 72 to 106°]", "Sc": "6 Se (4 at 2.75 and 2 at 2.76 Å) [ScSe₆ octahedron]", "Sb": "6 Se (2 at 2.88 and 4 at 2.89 Å) [SbSe₆ octahedron, angles 83 to 95°]", "Se1": "1 Sc at 2.76 Å, 2 Sb at 2.89 Å and 3 Rb (2 at 3.39 and 1 at 3.46 Å)", "Se2": "1 Sc at 2.75 Å, 2 Sb at 2.88 and 2.89 Å and 3 Rb (2 at 3.36 and 1 at 3.43 Å)"}, "lowest_mixture_of_other_formulas": [{"formula": "RbSbSe2", "space_group": "P-1", "share_of_atoms": 0.667, "formation_energy_eV_per_atom": -0.819, "structure_is_from": "the Materials Project"}, {"formula": "RbScSe2", "space_group": "R-3m", "share_of_atoms": 0.333, "formation_energy_eV_per_atom": -1.867, "structure_is_by_analogy": true}], "energy_above_that_mixture_meV_per_atom": 25}, "notes_on_the_results": {"notes": ["Through its 6 Se, Sc shares edges with 6 Sb. Through its 6 Se, Sb shares edges with 3 Sc and 3 Sb. That count leaves out Rb.", "No moments survive from a start with parallel spins.", "The band gap is indirect, from the zone-boundary point k = (0, 1, 0.5) to the zone-boundary point k = (0, 0, 0.5). The least direct gap lies at the zone-boundary point k = (0, 0, 0.5). Here k is in the reciprocal axes of the conventional cell."], "on_the_method": {"known_error": "On compounds with a large volume per atom in our tests, it missed measured formation enthalpies by 0.06 eV per atom and volumes by 1.7% on average. Its competing phases and elements may have used any of our builds. Put on one zero, their energies agreed within 0.13 meV per atom in nine of ten, but about one magnetic run in fifty ended in another state."}}, "run_times": {"relaxation_and_ground_state": ["The learned potential PET-MAD, first guess at the structure, which DFT may not use (12 atoms): 10 s on 4 vCPUs (Intel Xeon).", "r²SCAN+rVV10 single point, 2 runs (12 atoms): 14 s (3×3×3 k-mesh) and 29 s (24 k-points, spin-polarised) on 4 vCPUs (Intel Xeon).", "r²SCAN+rVV10 single point (12 atoms, 108 k-points): 12 s on 16 vCPUs (Intel Xeon).", "r²SCAN+rVV10 relaxation (12 atoms, 24 k-points, 5 steps): 11 s on 16 vCPUs (Intel Xeon).", "r²SCAN+rVV10 single point with band energies, 2 runs (12 atoms, 30 k-points): 15 s (bands at 53 k-points) and 16 s (bands at 76 k-points) on 16 vCPUs (Intel Xeon).", "r²SCAN+rVV10 single point with band energies (12 atoms, 30 k-points, bands at 10 k-points): 19 s on 4 vCPUs (Intel Xeon).", "r²SCAN+rVV10+SOC single point with band energies (12 atoms, 3×3×3 k-mesh, bands at 11 k-points): 19 s on 16 vCPUs (Intel Xeon).", "Together these used 24 vCPU-minutes."]}}